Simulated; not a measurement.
{"formula": "Ba2ThO4", "space_group": "Pbam", "property": "refractive index and optical absorption", "method": {"name": "r²SCAN by independent particles, moved to HSE06's gap, without excitons, local fields, phonons or spin–orbit coupling", "program": "dft", "known_error": "In our tests on 54 crystals with direct gaps over 1.2 eV, it missed the refractive index measured below the gap by 3% on average, while Abbe numbers were about a quarter too high, and absorption near the edge was often only half the measured."}, "notes": ["The remaining notes are on the crystal's structure and ground state.", "The gap in r²SCAN is typically 20 to 30% too narrow, by our tests.", "With spin–orbit coupling a gap in r²SCAN is usually too narrow, so it needn't be nearer the real one than the gap without."], "caution": "Some of these results are doubtful; see the notes after them.", "values": {"refractive_index_at_long_wavelengths": 1.93, "electronic_permittivity": 3.72, "refractive_index_at_589_nm": 1.96, "refractive_index_at_589_nm_by_polarisation": {"along a": 1.96, "along b": 1.95, "along c": 1.99}, "birefringence_at_long_wavelengths": 0.033, "birefringence_at_589_nm": 0.037, "abbe_number": 38, "onset_of_direct_absorption_at_1_per_μm_eV": 4.87, "onset_above_band_gap_eV": 0.33, "onset_of_direct_absorption_at_10_per_μm_eV": 5.39, "direct_absorption_at_589_nm_per_μm": 0, "efficiency_of_an_ideal_solar_cell_0.5_μm_thick_by_direct_absorption_percent": 0.0}, "structure": {"cell": {"a": 6.472, "b": 11.134, "c": 3.752}, "sites": [["Ba", "4g", 0.0554, 0.3217, 0], ["Th", "2b", 0, 0, 0.5], ["O", "4g", 0.2164, 0.0417, 0], ["O", "4h", 0.1413, 0.8125, 0.5]], "relaxed_in": "r²SCAN", "starting_structure": "a calculated one from the Alexandria database"}, "ground_state": {"method": "r²SCAN", "program": "dft", "energy_above_hull_meV_per_atom": 0, "magnetic_order": "none"}, "notes_on_the_results": {"notes": ["Every transition is moved up by 0.97 eV, which makes the least direct gap 4.68 eV, as in HSE06. The band gap in HSE06 is 4.54 eV, and without phonons nothing is absorbed between the two.", "The transition across r²SCAN's least direct gap, at Γ, is weak: its Kane energy 2|p|²/m is 0.43 eV, as a mean over polarisations (0.30 along a, 0.99 along b and 0.00 along c). That is summed over the 2 transitions within about 0.03 eV of the lowest. The first transition at that point whose mean Kane energy is 1 eV or more lies 1.26 eV higher.", "Some polarisation reaches 1 per μm at 4.74 eV, and at 5.07 eV all of them do, a spread of 0.34 eV. By axis, it is first reached at 5.07 eV along a, 4.74 eV along b and 4.90 eV along c.", "Up to 12 eV, the mean ε₂, smoothed by 0.1 eV, has a peak of 5.7 at 8.5 eV.", "Spin–orbit coupling, which is left out, narrows the least direct gap by 0.18 eV, and may move the onsets by as much.", "The onsets share the error of HSE06's gap. In our tests on crystals other than halides to which it gave 4 to 6 eV, HSE06 missed 14 measured band gaps by 0.4 eV on average, nearly always too narrow, and 28 edges of absorption by as much, either way."]}, "run_times": {"this_property": ["HSE06 single point with band energies (14 atoms, 30 k-points, bands at 7 k-points): 38 s on 16 vCPUs (AMD EPYC).", "r²SCAN single point with independent-particle optics (14 atoms, 72 k-points, 153 bands, k·p interpolation between the k-points): 1.9 min on 4 vCPUs (Intel Xeon).", "r²SCAN single point with independent-particle optics (14 atoms, 72 k-points, 1 k-point for the optics, 73 empty bands): 19 s on 4 vCPUs (AMD EPYC).", "Together these used 19 vCPU-minutes."]}}